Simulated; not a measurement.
{"formula": "Zr4NbC4", "space_group": "I4/m", "property": "surface energy and work function", "of": {"face": "(1 1 0)", "terminations": ["Nb, with ZrC at 1.03 Å beneath it as cut", "ZrC, with C at 0.97 Å beneath it as cut"]}, "method": {"name": "r²SCAN on a slab", "program": "dft", "known_error": "In our r²SCAN tests on four faces of Fe and Ni, work functions were 0.25 to 1.0 eV too low, and Fe's mean surface energy matched measurement; other magnets' are untested."}, "notes": ["The slab was started in the crystal's magnetic order, and no other was tried at the face.", "The surface stress is rough: in our test on one face of a metal, it went from 0.8 to 1.9 N/m with the mesh and the thickness.", "The cut breaks 24.5 Zr–Nb (3.19 to 3.37 Å), 16.3 Zr–Zr (3.26 to 3.39 Å), 8.2 Nb–C (2.25 Å) and 8.2 Zr–C (2.30 Å) bonds per nm², for the two new faces together.", "The slab's two sides differ, so its energy and stress are their means, and any pair of numbers is in the order of the terminations.", "The slab is bare and stoichiometric. A learned potential (PET-OMat) chose its cut and starting positions, from which r²SCAN relaxed it, with its middle held. A reconstruction may have been missed, and no other thickness was tried."], "caution": "Some of these results are doubtful; see the notes after them.", "values": {"mean_surface_energy_J_per_m2": 2.55, "work_function_eV": [2.78, 3.33], "mean_tensile_surface_stress_averaged_over_directions_N_per_m": 0.9, "outer_atoms_move_out_from_slab_middle_A": [{"Nb": -0.19}, {"Zr": -0.04, "C": -0.07}]}, "structure": {"cell": {"a": 7.329, "c": 4.724}, "sites": [["Zr", "8h", 0.1912, 0.3913, 0], ["Nb", "2a", 0, 0, 0], ["C", "8h", 0.0943, 0.708, 0]], "relaxed_in": "r²SCAN", "starting_structure": "a calculated one from the Alexandria database", "slab": {"atoms": 18, "thickness_A": 10.4, "surface_cell": {"a": 4.72, "b": 5.7, "gamma": 65.5}}}, "ground_state": {"method": "r²SCAN", "program": "dft", "energy_above_hull_meV_per_atom": 64, "magnetic_order": "ferromagnetic", "kind_of_order_is_decided_in_this_method": false}, "notes_on_the_results": {"notes": ["Those differ slightly, which adds to the error of any difference between the runs, and can by itself fail a check.", "Another cut of this face gives 2.5 J/m².", "The remaining notes are on the crystal's structure and ground state.", "The magnetic order is undecided, since the lowest states are too close to rank with confidence. DFT often gives a metal weak moments that the real one lacks, so this one's may not be real."]}, "run_times": {"this_property": ["The learned potential PET-OMat, first guess at the structure, which DFT may not use (9 atoms): 8 s on 4 vCPUs (Intel Xeon).", "The learned potential PET-OMat, screening and relaxations of candidate slabs, 3 runs (at most 96 atoms): from 34 s (1 face) to 4.4 min (14 faces) on 16 vCPUs (AMD EPYC), summing to 5.9 min.", "r²SCAN relaxation in a fixed cell (45 atoms, 25 k-points, spin-polarised, cell with vacuum, 5 steps): 29 s on one H100 GPU.", "r²SCAN single point (45 atoms, 64 k-points, spin-polarised, cell with vacuum): 6.0 min on 4 vCPUs (AMD EPYC 9R45).", "r²SCAN single point (9 atoms, 1,792 k-points, spin-polarised): 2.1 min on 16 vCPUs (AMD EPYC).", "r²SCAN relaxation in a fixed cell, 4 runs (spin-polarised, cell with vacuum): from 1.7 min (27 atoms, 49 k-points, 6 steps) to 5.6 min (36 atoms, 35 k-points, 8 steps) on 16 vCPUs, summing to 12 min.", "r²SCAN single point, 7 runs: from 30 s (27 atoms, 100 k-points, cell with vacuum) to 4.3 min (18 atoms, 910 k-points, spin-polarised) on 16 vCPUs, summing to 13 min.", "Together these used 9.2 vCPU-hours and 29 s of an H100.", "These runs were for 4 cuts of its faces together."]}}